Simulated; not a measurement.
{"formula": "BaAg4Zn4", "space_group": "I4/m", "property": "orbital make-up of the electronic states", "method": {"name": "r²SCAN, with Löwdin's projections of the states", "program": "our DFT code", "known_error": "In our tests on 61 crystals, our DFT code and VASP agreed within 0.05 eV on a centre and 1 point on a share nine times in ten, but another choice of orbitals often changes a share by 10 to 60% of itself, and typically moves a centre by 0.1 eV, or by 0.3 for an early metal's d and 0.7 for a metal's p."}, "notes": ["Our DFT code projects the states on free atoms' orbitals, made orthogonal by Löwdin's method, and our own script averages over energy, so counts and shares are approximate.", "A shell's centre is the mean energy of the middle 80% of its filled states, over all its element's atoms, and its marks are the means around their 10% and 90% points. Its count includes its share of the bonds, so a formally empty shell has one too.", "In our tests against measurement (in arXiv:1505.05245 and arXiv:2007.11150), r²SCAN put the d states of Zn and Cd 1.6 to 3.2 eV too high.", "Energies are from the Fermi level, and states are counted down to −12 eV, or −17 for Ba 5p and Zn 3d. A shell may have gaps between its marks, so its centre is a mean and needn't be a level. Weight in a distant band can pull a mark far out, and the centre too.", "Densities of states are of both spins, and are converged to about 5%, except beside narrow peaks and in dips. Those at the Fermi level are averaged over about 0.1 eV, so beside a steep edge they take in its tail.", "The empty d shell of Ba is projected on for the shares, and not for the counts.", "The d shell of Ba is wide enough to take in part of the neighbours' states, so its weight at the Fermi level can be too high.", "These states are calculated without spin–orbit coupling, which would split Ba 5p."], "caution": "Some of these results are doubtful; see the notes after them.", "structure": {"cell": {"a": 9.192, "c": 4.515}, "sites": [["Ba", "2a", 0, 0, 0], ["Ag", "8h", 0.1205, 0.4108, 0], ["Zn", "8h", 0.2218, 0.6755, 0]], "relaxed_in": "r²SCAN", "starting_structure": "a calculated one from the Alexandria database"}, "values": {"filled_shells": {"Ba 5p": {"electrons_per_atom": 6.0, "centre_eV": -14.37, "lower_mark_eV": -14.5, "upper_mark_eV": -14.3}, "Ag 4d": {"electrons_per_atom": 9.9, "centre_eV": -5.09, "lower_mark_eV": -6.5, "upper_mark_eV": -4.1}, "Zn 3d": {"electrons_per_atom": 10.0, "centre_eV": -7.54, "lower_mark_eV": -7.9, "upper_mark_eV": -6.9}}, "states_at_the_fermi_level_per_eV_per_atom": 0.35, "mean_states_per_eV_per_atom_in_ranges_from_the_fermi_level": {"−1.5 to 0 eV": 0.35, "−0.3 to 0 eV": 0.38, "0 to 0.3 eV": 0.33, "0 to 1.5 eV": 0.38}, "shares_at_the_fermi_level_percent": {"Ba 5d": 26, "Ag 4d": 5, "Zn 3d": 1, "the rest": 68}, "states_at_the_fermi_level_per_eV_per_atom_of_its_element": {"Ba 5d": 0.83, "Ag 4d": 0.039, "Zn 3d": 0.005}}, "ground_state": {"method": "r²SCAN", "program": "our DFT code", "energy_above_hull_meV_per_atom": 67, "magnetic_order": "none"}, "notes_on_the_results": {"notes": ["Within 1.5 eV of the Fermi level the density of states, per eV and atom and averaged over about 0.1 eV, is highest (0.46) at +1.10 eV. Within 1.5 eV of the Fermi level it is lowest (0.26) at −1.45 eV.", "The rest of the states lies in shells that aren't named, such as most elements' outer s, or in no orbital, as between the atoms. At the Fermi level it is so large that the named shells are a poor description. Most metals' empty p shells aren't projected on, so their neighbours' counts and shares take in part of that weight."]}, "run_times": {"this_property": ["Our DFT code, r²SCAN single point with density of states, 2 runs (9 atoms, 9×9×9 k-mesh, 16×16×16 k-mesh for the density of states): 33 to 42 s each on 16 vCPUs (AMD EPYC).", "Of these, the runs added for the analysis of the shells (methods run: r²SCAN) used 11 vCPU-minutes.", "Of these, the runs added for the analysis of the Fermi level (methods run: r²SCAN) used 8.8 vCPU-minutes.", "A calculation may also rest on runs that weren't added for it."]}}